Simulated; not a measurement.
{"formula": "BaAlSbSe4", "space_group": "P2_1/m", "property": "Mössbauer parameters", "of": {"nucleus": "121Sb"}, "method": {"name": "r²SCAN+rVV10", "program": "dft", "known_error": "In our tests its isomer shifts missed 16 measured ones by 0.5 mm/s on average, and its quadrupole couplings missed 83 measured ones of various elements, three of them Sb's, by 10% in the median."}, "notes": ["The parameters are for atoms at rest. Velocities are for the γ ray of 37.13 keV. The coupling is eQVzz, for the ground level's tabulated quadrupole moment Q of −543 mb (Stone, IAEA, INDC(NDS)-0833, 2021).", "The isomer shift is against InSb, from the density at the nucleus by a straight line that is fitted to the measured shifts of 16 sites. In our tests that line put InSb itself at +0.47 mm/s, and not at zero. How well it ranks similar crystals hasn't been tested.", "Spin–orbit coupling is left out, which can move the gradients at and beside Sb. In our tests it moved some heavy elements' by next to nothing, and Bi's in Bi₂Se₃ by over half.", "The remaining notes are on the crystal's structure and ground state.", "The gap in r²SCAN+rVV10 is typically 20 to 30% too narrow, by our tests."], "structure": {"cell": {"a": 6.929, "b": 7.043, "c": 8.891, "beta": 107.9}, "sites": [["Ba", "2e", 0.2433, 0.25, 0.4501], ["Al", "2e", 0.7471, 0.25, 0.817], ["Sb", "2e", 0.281, 0.25, 0.011], ["Se", "2e", 0.8963, 0.25, 0.6174], ["Se", "2e", 0.9446, 0.25, 0.09], ["Se", "4f", 0.4884, 0.0078, 0.2257]], "relaxed_in": "r²SCAN+rVV10", "starting_structure": "a calculated one from the Alexandria database"}, "values": {"sites": {"Sb": {"isomer_shift_mm_per_s": -5.91, "quadrupole_coupling_mm_per_s": 7.2, "Vzz_1e21_V_per_m2": -16.4, "asymmetry": 0.48, "Vzz_axis": "at 51° to its shortest bond (to Se)"}}}, "ground_state": {"method": "r²SCAN+rVV10", "program": "dft", "energy_above_hull_meV_per_atom": 97, "magnetic_order": "none"}, "notes_on_the_results": {"notes": ["By Löwdin's projections, Sb's valence shell holds 1.86 s and 2.39 p electrons, of which the p orbital along the axis of Vzz holds 0.92 electrons, and the two across it 0.74 each on average. These counts move charge from anions to cations, so they compare only between sites with like neighbours, and to about 0.03 electron. In our tests an imbalance of under 0.2 electron followed the gradient poorly. In a few test crystals an s electron was worth about −19 mm/s of shift, and a p electron +1."]}, "run_times": {"this_property": ["r²SCAN+rVV10 single point with electric field gradients (14 atoms, 96 k-points): 14 s on 16 vCPUs (AMD EPYC).", "r²SCAN+rVV10 single point (14 atoms, 96 k-points): 17 s on 16 vCPUs (AMD EPYC).", "Together these used 8.3 vCPU-minutes."]}}